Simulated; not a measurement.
{"formula": "Sr3Al3NbSi2O14", "space_group": "P321", "property": "Raman spectrum", "method": {"name": "harmonic modes at Γ, from force constants, Born charges and Raman tensors by perturbation theory in r²SCAN, with Placzek's formula for a powder's areas at 532 nm and 300 K, off resonance", "program": "The DFT code, with our own scripts for the modes, their symmetries and their areas", "known_error": "In our tests on 40 insulators, half of 110 measured Raman lines were met within 1.4%, and nine in ten within 7%; the line of largest area was the one that is measured strongest in 8 of 10 crystals (whose spectra we took from memory), and no efficiency was set against a measured one."}, "notes": ["Strongest means of largest area. Widths aren't calculated, and a narrow line may stand taller.", "Only a few kinds of bond are examined in naming a mode's motion, so it may also stretch others.", "Stability away from Γ wasn't calculated.", "The remaining notes are on the crystal's structure and ground state.", "In a wide-gap oxide of Ti, V, Nb, Ta, Mo or W, the gap in r²SCAN is typically 0 to 15% below the measured edge of absorption, by our tests."], "values": {"lines_allowed_by_symmetry": 32, "strongest_line_cm-1": 551, "strongest_line_percent_of_area": 20, "strongest_line_efficiency_1e-9_per_cm_per_sr": 31, "total_efficiency_1e-9_per_cm_per_sr": 150, "lines": [{"frequency_cm-1": 108, "symmetry": "E", "area_percent_of_strongest": 7, "kinetic_energy_and_motion": "Sr 81%"}, {"frequency_cm-1": 124, "symmetry": "E", "area_percent_of_strongest": 11, "kinetic_energy_and_motion": "Sr 96%"}, {"frequency_cm-1": 133, "symmetry": "A1", "area_percent_of_strongest": 4, "kinetic_energy_and_motion": "Sr 92%"}, {"frequency_cm-1": 142, "symmetry": "E", "area_percent_of_strongest": 6, "kinetic_energy_and_motion": "O 44%, Sr 34%"}, {"frequency_cm-1": 168, "symmetry": "E", "area_percent_of_strongest": 5, "kinetic_energy_and_motion": "O 52%, Al 17%, Sr 15%"}, {"frequency_cm-1": 189, "symmetry": "E", "area_percent_of_strongest": 13, "kinetic_energy_and_motion": "O 48%, Nb 28%"}, {"frequency_cm-1": 202, "symmetry": "E", "area_percent_of_strongest": 19, "kinetic_energy_and_motion": "O 70%"}, {"frequency_cm-1": 219, "symmetry": "E", "area_percent_of_strongest": 11, "kinetic_energy_and_motion": "O 76%"}, {"frequency_cm-1": 223, "symmetry": "A1", "area_percent_of_strongest": 13, "kinetic_energy_and_motion": "O 69%, Si 28%"}, {"frequency_cm-1": 233, "symmetry": "A1", "area_percent_of_strongest": 3, "kinetic_energy_and_motion": "O 70%, Al 16%"}, {"frequency_cm-1": 266, "symmetry": "A1", "area_percent_of_strongest": 39, "kinetic_energy_and_motion": "O 94%"}, {"frequency_cm-1": 296, "symmetry": "E", "area_percent_of_strongest": 2, "kinetic_energy_and_motion": "O 68%, Al 23%"}, {"frequency_cm-1": 314, "symmetry": "E", "area_percent_of_strongest": 8, "kinetic_energy_and_motion": "O 89%"}, {"frequency_cm-1": 327, "symmetry": "E", "area_percent_of_strongest": 5, "kinetic_energy_and_motion": "O 64%, Al 28%"}, {"frequency_cm-1": 353, "symmetry": "E", "area_percent_of_strongest": 41, "kinetic_energy_and_motion": "O 66%, Al 27%"}, {"frequency_cm-1": 379, "symmetry": "E", "area_percent_of_strongest": "<1", "kinetic_energy_and_motion": "O 75%, Al 19%"}, {"frequency_cm-1": 436, "symmetry": "E", "area_percent_of_strongest": 9, "kinetic_energy_and_motion": "O 93%"}, {"frequency_cm-1": 458, "symmetry": "E", "area_percent_of_strongest": 7, "kinetic_energy_and_motion": "O 78%"}, {"frequency_cm-1": 459, "symmetry": "A1", "area_percent_of_strongest": 36, "kinetic_energy_and_motion": "O 50%, Al 45%"}, {"frequency_cm-1": 487, "symmetry": "E", "area_percent_of_strongest": 6, "kinetic_energy_and_motion": "O 83%"}, {"frequency_cm-1": 551, "symmetry": "A1", "area_percent_of_strongest": 100, "kinetic_energy_and_motion": "O 97%"}, {"frequency_cm-1": 567, "symmetry": "E", "area_percent_of_strongest": 2, "kinetic_energy_and_motion": "O 73%, Al 18%"}, {"frequency_cm-1": 613, "symmetry": "E", "area_percent_of_strongest": 2, "kinetic_energy_and_motion": "O 53%, Al 23%, Si 21%"}, {"frequency_cm-1": 625, "symmetry": "A1", "area_percent_of_strongest": 30, "kinetic_energy_and_motion": "O 72%, Si 15%"}, {"frequency_cm-1": 669, "symmetry": "E", "area_percent_of_strongest": 1, "kinetic_energy_and_motion": "O 46%, Al 31%, Si 19%"}, {"frequency_cm-1": 712, "symmetry": "E", "area_percent_of_strongest": "<1", "kinetic_energy_and_motion": "O 80%, Al 19%"}, {"frequency_cm-1": 772, "symmetry": "E", "area_percent_of_strongest": 22, "kinetic_energy_and_motion": "O 65%, Al 35%"}, {"frequency_cm-1": 833, "symmetry": "A1", "area_percent_of_strongest": 63, "kinetic_energy_and_motion": "O 93%"}, {"frequency_cm-1": 904, "symmetry": "E", "area_percent_of_strongest": 1, "kinetic_energy_and_motion": "O 67%, Si 32%; stretches Si–O"}, {"frequency_cm-1": 926, "symmetry": "A1", "area_percent_of_strongest": 19, "kinetic_energy_and_motion": "O 90%; stretches Si–O"}, {"frequency_cm-1": 955, "symmetry": "E", "area_percent_of_strongest": 1, "kinetic_energy_and_motion": "O 68%, Si 32%; stretches Si–O"}, {"frequency_cm-1": 1000, "symmetry": "A1", "area_percent_of_strongest": 10, "kinetic_energy_and_motion": "O 60%, Si 40%; stretches Si–O"}], "optical_modes_by_where_symmetry_allows_them": {"Raman": "10A1", "infrared": "12A2", "Raman and infrared": "22E"}, "mean_electronic_permittivity": 3.11}, "structure": {"cell": {"a": 8.229, "c": 5.009}, "sites": [["Sr", "3e", 0.426, 0, 0], ["Al", "3f", 0.7421, 0, 0.5], ["Nb", "1a", 0, 0, 0], ["Si", "2d", "1/3", "2/3", 0.4708], ["O", "2d", "1/3", "2/3", 0.7897], ["O", "6g", 0.1026, 0.2231, 0.7632], ["O", "6g", 0.1649, 0.6938, 0.3412]], "relaxed_in": "r²SCAN", "starting_structure": "a calculated one from the Materials Cloud three-dimensional crystals database, as copied in the data set Massive Atomic Diversity"}, "ground_state": {"method": "r²SCAN", "program": "dft", "energy_above_hull_meV_per_atom": 0, "magnetic_order": "none"}, "notes_on_the_results": {"notes": ["In the vibration at 551 cm⁻¹, with the largest move of an atom taken as 0.1 Å, the first-order changes of length include 0.00 to +0.06 Å for Al–O (1.76 to 1.78 Å long, and changing most at 1.76), +0.04 Å for Nb–O (1.98 Å long) and −0.10 to 0.00 Å for Sr–O (2.51 to 2.91 Å long, and changing most at 2.51).", "Polar modes are given at their transverse frequencies, with only the Raman area that is scattered within about 15 cm⁻¹ of those. Their longitudinal and oblique waves scatter at other frequencies, up to 1049 cm⁻¹, and are left out of the lines, the total and the shares."]}, "run_times": {"this_property": ["r²SCAN DFPT Γ-point phonons, permittivity and Born charges with their ground state (23 atoms, 36 k-points, further k-points of its own for the field's response): 47 s on 16 vCPUs (AMD EPYC).", "r²SCAN DFPT Raman tensors and χ⁽²⁾ with their ground state (23 atoms, 12 k-points, 36-point k-mesh for the density and further k-points of its own for the field's response): 65 s on 16 vCPUs (AMD EPYC).", "Together these used 30 vCPU-minutes."]}}